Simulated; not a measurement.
{"formula": "Zn2WMoO6", "space_group": "P2_1/c", "property": "a calculation that gave no result", "of": {"calculation": "magnetocrystalline anisotropy", "settings": {"functional": "r2SCAN", "self-consistent": false}}, "method": {"name": "magnetocrystalline anisotropy, for the crystal as relaxed in r²SCAN+U (U = 3 eV on W and 2.7 eV on Mo)", "program": "dft"}, "notes": ["The remaining notes are on the crystal's structure and ground state.", "The gap in r²SCAN+U may be too narrow, but a U on Mo or W can also open a gap in a crystal that is really a metal.", "The magnetic orders were compared without spin–orbit coupling, which is strong on W, and can change which is lowest.", "r²SCAN+U can choose the wrong magnetic order, or give one to a crystal that really has none."], "structure": {"cell": {"a": 5.278, "b": 5.291, "c": 9.305, "beta": 123.53}, "sites": [["Zn", "4e", 0.2681, 0.0217, 0.7511], ["W", "2a", 0, 0, 0], ["Mo", "2d", 0.5, 0, 0.5], ["O", "4e", 0.0818, 0.1784, 0.424], ["O", "4e", 0.2581, 0.6581, 0.4397], ["O", "4e", 0.3588, 0.1057, 0.2403]], "relaxed_in": "r²SCAN+U (U = 3 eV on W and 2.7 eV on Mo)", "starting_structure": "a calculated one from the Alexandria database"}, "ground_state": {"method": "r²SCAN+U", "program": "dft", "energy_above_hull_meV_per_atom": 83, "magnetic_order": "ferromagnetic"}, "notes_on_the_results": {"notes": ["The anisotropy is not settled, since second variation couldn't be solved, and self-consistent runs alone aren't made for an order of so low a symmetry. The finest k-mesh has 80 points, with a smearing of 0.05 eV."]}, "run_times": {"this_calculation": ["r²SCAN single point with force-theorem magnetic anisotropy, stopped by an error (20 atoms, 54 k-points, spin-polarised): 28 s on 16 vCPUs (AMD EPYC).", "r²SCAN single point (20 atoms, 54 k-points, spin-polarised): 46 s on 4 vCPUs (AMD EPYC).", "r²SCAN single point (20 atoms, 80 k-points, spin-polarised): 23 s on 16 vCPUs (AMD EPYC).", "pymatgen, Ewald sums of magnetic dipoles: 1 s on 4 vCPUs (AMD EPYC).", "Together these used 17 vCPU-minutes."]}}